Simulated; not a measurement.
{"subject": "Diffusion of one C adatom on Ru(10-10)", "series": ["Adatoms on Ru(10-10), in which the adatom changes", "C adatoms on metals' hcp (10-10) faces, in which the substrate's metal changes"], "substrate": "The cell has Ru₆₄ and one adatom, in 10.76 × 8.49 Å at 90°, and is 23.3 Å high. It was cut from the hcp crystal (a = 2.691 Å in PBEsol, and r²SCAN+rVV10's c/a of 1.577), with close-packed rows along x, and its lowest 24 atoms are held. The clean slab was relaxed in each semilocal method, also from one random shake, which found nothing lower by over 0.02 eV. No other reconstruction was tried, whatever the real face does.", "method": {"PBEsol": "Plane-wave PAW in the DFT code, with a cutoff of 420 eV (the middle of a smooth one), 3 × 4 k-points shifted off Γ, Gaussian smearing of 0.15 eV extrapolated to zero, and a dipole correction. Sites and saddles were run without spin, unless a test of each found a lower magnetic state. Each site and saddle is converged to 0.03 eV/Å on DFT's own forces, and each saddle's DFT curvature along its path is negative or nearly zero, unless a doubt says otherwise. Forces had an SCF tolerance of 1e-6 eV an atom, which is looser than the default. Each energy had the default, and the program's search for lower electronic states. In a magnetic slab that search keeps the order of the slab's moments.", "r²SCAN+rVV10": "Converged in the same way at its own lattice constant (+0.2%), with a cutoff of 450 eV. Its points began at PBEsol's, and it had no search of its own for other sites or paths.", "RPBE": "Converged in the same way at its own lattice constant (+1.6%), with a cutoff of 420 eV. Its points began at PBEsol's, and it had no search of its own for other sites or paths.", "search": "The learned potential PET-MAD-S v1.6.0 and then PET-OMAD-S v1.0.0, corrected to this case's 13 PBEsol points, proposed the structures. From 10 unlike places it found 2 sites and traced 3 paths between sites. Exchange with the surface's atoms isn't covered. Every energy here is DFT's, but which sites a saddle joins, and the stability of each point in other directions, rest on that corrected potential.", "left_out": "The energies have no zero-point or thermal part, and no spin–orbit coupling. The cell is neutral, and the surface has no defects but those named."}, "known_errors": ["Against 87 measured barriers on flat faces, mostly of metals, r²SCAN+rVV10's median error is 26% (0.08 eV), more often too high than too low, which misses our mark of 20%. Between cases that share an adatom or a substrate and differ by over 0.1 eV, it has the right order in 169 of 186 pairs, with a mean error of 47% of the mean difference. The measurements have errors too, and those of different laboratories sometimes differ severalfold. On the 67 that all three have, the median errors are 25% in r²SCAN+rVV10, 26% in PBEsol and 19% in RPBE.", "Against 26 measured adsorption energies of metal atoms, nearly all on metals, r²SCAN+rVV10's median error is 26% (0.53 eV; always guessing the measured median gives 15%), and it binds too strongly in 21. That misses our mark of 10%.", "A harder search from other starts, begun on another potential, was made for 24 random cases of this sort. It changed none of 31 barriers by over 0.03 eV, and 2 more had a value in only one of the searches. Rearranged structures are only met by chance, and it met one over 0.1 eV below the usual search's lowest in 1 of those cases. In one its lowest site was 1.6 eV (20%) higher.", "In 15 random cases on flat metals, two more layers with a finer k-mesh and more vacuum changed barriers by a mean of 0.01 eV (2% of their mean size) and at most 0.03 eV, and adsorption energies by a mean of 0.04 eV (1% or less of their mean size) and at most 0.14 eV. In 1 case the larger cell gave no barrier. In one more the two cells' lowest sites were unlike structures, 2.8 eV apart.", "In 11 random cases on flat metals, a wider cell changed barriers by a mean of 0.01 eV (3% of their mean size) and at most 0.07 eV, and adsorption energies by a mean of 0.04 eV (1% of their mean size) and at most 0.11 eV. In one more the two cells' lowest sites were unlike structures, 1.1 eV apart."], "meanings": "An adsorption energy is from the clean slab and the free atom, and is negative where the atom binds. A barrier for hopping is the highest saddle on the lowest route that was found from the adatom's lowest site to a copy of it, less that site's energy. A structure counts as rearranged, and not as a site, if an atom of the slab has left its place, or if the adatom lies over 2 Å below where it would touch the slab from above (by covalent radii).", "doubts": ["Some of these results are doubtful; see the notes after them."], "energies_eV": {"barrier for hopping, in the easiest direction": {"PBEsol": 0.803, "r²SCAN+rVV10": 0.724, "RPBE": 0.684}, "adsorption energy": {"PBEsol": -7.974, "r²SCAN+rVV10": -7.282, "RPBE": -6.941}}, "agreement_between_methods": ["The barrier for hopping spans 0.119 eV among these 3 methods, or 16% of their mean size.", "The adsorption energy spans 1.033 eV among these 3 methods, or 14% of their mean size.", "They agree on the sign of each energy that more than one of them gives."], "rates_per_second": {"about": "At 25, 100, 250 and 400 °C, for crossing one copy of that saddle from the site that its barrier counts from, by transition-state theory with no tunnelling or recrossing. Every method takes PBEsol's prefactors, which treat the adatom alone, on a held slab, as a quantum harmonic oscillator. The prefactors haven't been checked against measurements, and an error of 0.1 eV in a barrier changes a rate 49-fold at 25 °C and 5.6-fold at 400 °C.", "hopping, in the easiest direction": {"prefactor": "6.9e12, 7.1e12, 7.2e12, 7.2e12 (from vibrations of 10.0, 13.5 and 16.6 THz at the site, and 15.8 and 19.4 THz across the saddle)", "PBEsol": "1.9e-1, 1.0e2, 1.3e5, 7.0e6", "r²SCAN+rVV10": "4.0e0, 1.2e3, 7.6e5, 2.7e7", "RPBE": "1.9e1, 4.1e3, 1.8e6, 5.5e7", "fastest_over_slowest": "1.0e2, 40, 14, 7.8"}}, "routes_in_PBEsol": {"barrier for hopping, in the easiest direction": "Routes of this height span the whole plane. On the corrected potential one of them has 2 moves, of 1.8 and 1.8 Å, and advances by (2.7, 0.0) Å."}, "sites_and_saddles_in_PBEsol": {"lowest site": {"place": "a long bridge, in the trough", "nearest_neighbours_A": "2 Ru at 1.96, 2 Ru at 2.12", "height_over_the_clean_slab's_outermost_atom_A": 0.68, "most_displaced_atom_of_the_slab": "Ru, by 0.11 Å", "adatom's_Bader_charge_e": -0.67, "adatom's_Hirshfeld_moment_muB": 0.0, "change_in_the_work_function_eV": 0.1, "atoms_around_the_adatom_A": "C 0.00 0.00 0.00; Ru -1.45 0.00 -1.32; Ru 1.45 0.00 -1.32; Ru 0.00 -2.03 -0.61; Ru 0.00 2.03 -0.61; Ru 2.73 -2.17 -0.66; Ru 2.73 2.17 -0.66; Ru -2.73 2.17 -0.66; Ru -2.73 -2.17 -0.66; Ru 0.00 0.00 -3.66; Ru -1.35 -2.12 -2.87; Ru 1.35 -2.12 -2.87; Ru -1.35 2.12 -2.87; Ru 1.35 2.12 -2.87"}, "saddle of the hop": {"energy_over_the_lowest_site_eV": 0.803, "place": "0.9 Å from a long bridge, in the trough", "nearest_neighbours_A": "1 Ru at 1.86, 1 Ru at 1.87", "height_over_the_clean_slab's_outermost_atom_A": 0.92, "most_displaced_atom_of_the_slab": "Ru, by 0.08 Å", "adatom's_Bader_charge_e": -0.55, "adatom's_Hirshfeld_moment_muB": 0.0, "change_in_the_work_function_eV": 0.15, "adatom's_rough_share_of_the_motion_along_the_path": 0.93, "atoms_around_the_adatom_A": "C 0.00 0.00 0.00; Ru 0.68 -1.47 -0.90; Ru -0.74 0.74 -1.55; Ru 2.01 0.69 -1.56; Ru -2.04 -1.47 -0.88; Ru 0.68 2.83 -0.88; Ru -0.70 -1.44 -3.13; Ru -2.07 2.84 -0.91; Ru 3.37 -1.45 -0.92; Ru -3.38 0.70 -1.58; Ru -0.68 -3.57 -1.58; Ru 0.65 0.68 -3.87; Ru 2.02 -1.44 -3.13"}, "other site 1": {"energy_over_the_lowest_site_eV": 0.193, "place": "0.9 Å from a short bridge, on a row", "nearest_neighbours_A": "2 Ru at 1.91, 1 Ru at 1.95", "height_over_the_clean_slab's_outermost_atom_A": 0.92, "most_displaced_atom_of_the_slab": "Ru, by 0.09 Å", "adatom's_Bader_charge_e": -0.59, "adatom's_Hirshfeld_moment_muB": 0.0, "change_in_the_work_function_eV": 0.17, "atoms_around_the_adatom_A": "C 0.00 0.00 0.00; Ru 1.40 -0.99 -0.86; Ru -1.40 -0.99 -0.86; Ru 0.00 1.21 -1.52; Ru 0.00 -0.94 -3.11; Ru 2.72 1.19 -1.58; Ru -2.72 1.19 -1.58; Ru 0.00 -3.09 -1.58; Ru -1.37 3.32 -0.91; Ru 1.37 3.32 -0.91"}}, "clean_surface": {"work_function_eV": {"PBEsol": 4.86, "r²SCAN+rVV10": 4.87, "RPBE": 4.57}, "top_layer's_d_band_centre_from_the_Fermi_level_eV": {"PBEsol": {"Ru": -1.56}}, "largest_Hirshfeld_moment_of_an_atom_muB": {"PBEsol": 0.0, "r²SCAN+rVV10": 0.99, "RPBE": 0.15}}, "free_atom": {"moment_muB": {"PBEsol": 2.0, "r²SCAN+rVV10": 2.0, "RPBE": 2.0}}, "notes_on_the_results": {"doubts": ["For the clean slab, the program warned in RPBE that it couldn't confirm the electronic state as the lowest.", "The clean slab is magnetic in r²SCAN+rVV10 (up to 0.99 μB on an atom) and RPBE (up to 0.15 μB on an atom), but not in PBEsol. That magnetism may be an error of the functional, which its values then carry."]}, "run_times": ["r²SCAN+rVV10 relaxation of a bulk metal in the DFT code (2 atoms): 12 s on 8 vCPUs (AMD EPYC).", "r²SCAN+rVV10 relaxation of a clean slab (64 atoms): 2,455 s on 16 vCPUs (AMD EPYC).", "PBEsol relaxation of a bulk metal in the DFT code (2 atoms): 8 s on 8 vCPUs (AMD EPYC).", "PBEsol relaxation of a clean slab, 2 runs (64 atoms): 76 to 280 s each on 16 vCPUs (AMD EPYC).", "search for sites and paths on the learned potential PET-MAD-S v1.6.0 (65 atoms): 122 s on 8 vCPUs (AMD EPYC).", "PBEsol single points that steer the search in the DFT code, 2 runs (65 atoms): 38 to 227 s each on 16 vCPUs (AMD EPYC, AMD EPYC 9755).", "search for sites and paths on the learned potential PET-OMAD-S v1.0.0, corrected to the DFT points so far, 2 runs (65 atoms): 179 to 188 s each on 8 vCPUs (AMD EPYC).", "PBEsol points that settle a minimum, and its search for lower states, in the DFT code, 2 runs (65 atoms): 335 to 407 s each on 16 vCPUs (AMD EPYC).", "PBEsol points that settle a saddle, and its search for lower states, in the DFT code (65 atoms): 361 s on 16 vCPUs (AMD EPYC).", "PBEsol single point of a clean slab, with the search for lower states, in the DFT code (64 atoms): 304 s on 16 vCPUs (AMD EPYC).", "PBEsol states of a free atom in the DFT code (1 atoms): 39 s on 8 vCPUs (AMD EPYC).", "PBEsol single points for the adatom's vibrations in the DFT code, 2 runs (65 atoms): 239 to 351 s each on 16 vCPUs (AMD EPYC 9755, Intel Xeon Platinum 8488C).", "r²SCAN+rVV10 single point of a clean slab, with the search for lower states, in the DFT code (64 atoms): 448 s on 16 vCPUs (AMD EPYC).", "r²SCAN+rVV10 states of a free atom in the DFT code (1 atoms): 32 s on 8 vCPUs (AMD EPYC).", "r²SCAN+rVV10 points that settle a minimum, and its search for lower states, in the DFT code, 2 runs (65 atoms): 503 to 589 s each on 16 vCPUs (AMD EPYC).", "r²SCAN+rVV10 points that settle a saddle, and its search for lower states, in the DFT code (65 atoms): 796 s on 16 vCPUs (Intel Xeon).", "RPBE relaxation of a bulk metal in the DFT code (2 atoms): 8 s on 8 vCPUs (AMD EPYC).", "RPBE relaxation of a clean slab, 2 runs (64 atoms): 275 to 700 s each on 16 vCPUs (AMD EPYC).", "RPBE single point of a clean slab, with the search for lower states, in the DFT code (64 atoms): 971 s on 16 vCPUs (AMD EPYC).", "RPBE states of a free atom in the DFT code (1 atoms): 84 s on 8 vCPUs (AMD EPYC 9755).", "RPBE points that settle a minimum, and its search for lower states, in the DFT code, 2 runs (65 atoms): 561 to 1,079 s each on 16 vCPUs (AMD EPYC, Intel Xeon).", "RPBE points that settle a saddle, and its search for lower states, in the DFT code (65 atoms): 758 s on 16 vCPUs (AMD EPYC)."]}